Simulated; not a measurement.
{"material": "CuPd(110) on W₂C(111) (ζ-Fe₂N structure)", "family": "metal films on conducting carbides and nitrides", "design": {"metal": "CuPd(110)", "substrate": "W2C(111)"}, "interface": "CuPd(110) on W₂C(111) (ζ-Fe₂N structure)", "metal_structure": "caesium chloride", "model": "A clean film on a clean face, at 0 K. It is strained to a common cell with at least six of its atoms to a layer, and never to a smaller one or a multiple of that, even where the two lattices match, so it usually meets the face at many different sites. The work of adhesion is the work to part them, or twice the metal's surface energy if that is less. The contact angle follows from it by the Young–Dupré equation.", "method": "r²SCAN+rVV10 with PAW at 450 eV, in the DFT code. The learned potential PET-MAD searched for the face's reconstruction and the film's placing, and DFT relaxed the lowest that it found, with the ceramic's lower half held and the film's outer layers rigid. There is no dipole correction. Each material's crystal and surface energy, and an insulator's band edges, were calculated once beforehand, and aren't among this design's timed runs.", "check_against_measurements": {"summary": "The work of adhesion was compared with published wetting, mostly read at second hand (Samsonov 1980, Xiao 1996, Nicholas 1998, Frage 2002, and others). Nearly all is of liquid drops, whose works were divided by 0.78, the median ratio of the liquids' measured tensions to the calculated surface energies. Only six pairs on these crystals were scored, too few for a verdict. Changes between Ag, Cu, Co and Ni on TiN were 0.89 J/m² off, against 1.68 for predicting none. The one change of substrate was 2.7 J/m² off, against a single doubtful angle for Co on ZrN, so the least change is supported only for a change of metal. On TiN and TiC, Ag, Cu, Co and Sn came out 0.5 to 1.2 J/m² too high. Pairs that reacted in the laboratory or were disputed were left out, though some are allowed here, such as Co on TiC. The angle was not scored, and the height is unchecked. Those six are all on the rock salt structure. Two that were found later, Cu on Mo₂C and Ag on Ti₂SnC, were missed by 0.1 and 0.2 J/m². The second was calculated to wet fully, so its value is just twice silver's surface energy. The other structures are unchecked, as are films of Sb, Bi and compounds.", "properties": {"work of adhesion": {"bar": "missed, with an error in a change of 1.30 J/m² where at most 0.45 was allowed, on 4 independent changes where 8 were needed", "least_change_taken_as_resolved": "1.5 J/m²"}}}, "warnings": ["The film is perfectly ordered, and none of its elements is let gather at a face. Its contact angle is only formal."], "work_of_adhesion_J_per_m2": 3.42, "work_to_part_J_per_m2": 3.42, "work_to_part_before_sides_relax_J_per_m2": 3.99, "work_to_part_by_PET_MAD_J_per_m2": 2.84, "given_back_as_sides_relax_J_per_m2": {"film": 0.4, "ceramic": 0.17}, "contact_angle_degrees": 41, "metal_surface_energy_J_per_m2": 1.95, "ceramic_surface_energy_mean_of_both_faces_J_per_m2": 3.06, "first_layer_above_highest_ceramic_atom_angstrom": 1.69, "first_layer_to_nearest_ceramic_atom": {"Cu–W": {"least_angstrom": 2.44, "mean_angstrom": 2.65, "film_atoms": 12, "film_atoms_near_the_least": 10, "near_means_within_angstrom": 0.35}, "Cu–C": {"least_angstrom": 2.17, "mean_angstrom": 2.97, "film_atoms": 12, "film_atoms_near_the_least": 2, "near_means_within_angstrom": 0.35}, "Pd–W": {"least_angstrom": 2.46, "mean_angstrom": 2.64, "film_atoms": 12, "film_atoms_near_the_least": 10, "near_means_within_angstrom": 0.35}, "Pd–C": {"least_angstrom": 2.38, "mean_angstrom": 2.96, "film_atoms": 12, "film_atoms_near_the_least": 4, "near_means_within_angstrom": 0.35}}, "in_the_top_angstrom_of_a_cell_of_the_bare_face": "3 W and 3 C", "area_angstrom2": 147.2, "film_principal_strains": [0.0322, -0.0447], "angle_as_laid_between_film_shortest_in_plane_bond_and_face_shortest_repeat_degrees": 0.0, "k_mesh": [2, 2, 1], "crystals": ["W₂C is indexed in Pbcn, with a = 4.710 Å, b = 6.064 Å, c = 5.195 Å, as DFT relaxed it. It started from the Materials Project's entry mp-2034, which PET-MAD relaxed first.", "CuPd is indexed in Pm-3m, with a = 2.966 Å, as DFT relaxed it. It started from the Crystallography Open Database's entry 9008813, which PET-MAD relaxed first."], "structure_relaxed_by_PET_MAD": {"cell_angstrom": [[-10.176, 6.997, 0.0], [-10.861, -6.997, 0.0], [0.0, 0.0, 27.325]], "elements": ["W", "W", "W", "W", "W", "W", "C", "C", "C", "C", "C", "C", "W", "W", "W", "W", "W", "W", "C", "C", "C", "C", "C", "C", "W", "W", "W", "W", "W", "W", "W", "W", "W", "W", "W", "W", "W", "W", "W", "W", "W", "W", "C", "C", "C", "C", "C", "C", "W", "W", "W", "W", "W", "W", "C", "C", "C", "C", "C", "C", "W", "W", "W", "W", "W", "W", "W", "W", "W", "W", "W", "W", "W", "W", "W", "W", "W", "W", "C", "C", "C", "C", "C", "C", "W", "W", "W", "W", "W", "W", "C", "C", "C", "C", "C", "C", "W", "W", "W", "W", "W", "W", "W", "W", "W", "W", "W", "W", "Pd", "Pd", "Pd", "Pd", "Pd", "Pd", "Pd", "Pd", "Pd", "Pd", "Pd", "Pd", "Cu", "Cu", "Cu", "Cu", "Cu", "Cu", "Cu", "Cu", "Cu", "Cu", "Cu", "Cu", "Pd", "Pd", "Pd", "Pd", "Pd", "Pd", "Pd", "Pd", "Pd", "Pd", "Pd", "Pd", "Cu", "Cu", "Cu", "Cu", "Cu", "Cu", "Cu", "Cu", "Cu", "Cu", "Cu", "Cu", "Pd", "Pd", "Pd", "Pd", "Pd", "Pd", "Pd", "Pd", "Pd", "Pd", "Pd", "Pd", "Cu", "Cu", "Cu", "Cu", "Cu", "Cu", "Cu", "Cu", "Cu", "Cu", "Cu", "Cu", "Pd", "Pd", "Pd", "Pd", "Pd", "Pd", "Pd", "Pd", "Pd", "Pd", "Pd", "Pd", "Cu", "Cu", "Cu", "Cu", "Cu", "Cu", "Cu", "Cu", "Cu", "Cu", "Cu", "Cu"], "positions_angstrom": [[-3.513, -0.291, 5.623], [-17.538, -0.291, 5.623], [-10.526, -0.291, 5.623], [-11.383, 4.711, 5.773], [-15.232, -2.286, 5.773], [-8.219, -2.286, 5.773], [-11.822, 1.266, 5.622], [-4.809, 1.266, 5.622], [-18.834, 1.266, 5.622], [-13.462, 4.571, 5.5], [-17.311, -2.426, 5.5], [-10.298, -2.426, 5.5], [-5.278, -2.539, 6.158], [-8.442, 4.457, 6.158], [-12.291, -2.539, 6.158], [-13.206, 2.601, 6.373], [-6.193, 2.601, 6.373], [-10.042, -4.396, 6.373], [-9.911, 6.001, 6.308], [-13.76, -0.995, 6.308], [-6.747, -0.995, 6.308], [-8.292, 2.38, 6.342], [-12.141, -4.617, 6.342], [-15.304, 2.38, 6.342], [-10.363, 2.369, 6.717], [-14.212, -4.628, 6.717], [-7.2, -4.628, 6.717], [-8.231, 0.372, 6.924], [-1.218, 0.372, 6.924], [-15.243, 0.372, 6.924], [-12.348, 0.063, 7.44], [-5.336, 0.063, 7.44], [-19.361, 0.063, 7.44], [-3.042, -1.857, 7.73], [-17.068, -1.857, 7.73], [-10.055, -1.857, 7.73], [-10.394, 4.931, 8.267], [-14.243, -2.066, 8.267], [-7.23, -2.066, 8.267], [-15.178, 3.022, 8.517], [-8.165, 3.022, 8.517], [-12.014, -3.974, 8.517], [-10.246, 2.855, 8.732], [-14.095, -4.141, 8.732], [-7.082, -4.141, 8.732], [-1.654, -0.592, 8.719], [-15.679, -0.592, 8.719], [-8.666, -0.592, 8.719], [-12.328, 2.727, 8.983], [-5.315, 2.727, 8.983], [-9.164, -4.27, 8.983], [-10.08, 0.824, 9.302], [-3.067, 0.824, 9.302], [-17.092, 0.824, 9.302], [-13.748, 4.201, 9.532], [-6.735, 4.201, 9.532], [-10.584, -2.795, 9.532], [-12.166, 0.703, 9.532], [-5.153, 0.703, 9.532], [-19.178, 0.703, 9.532], [-14.247, 0.549, 9.752], [-7.235, 0.561, 9.741], [-11.091, -6.444, 9.757], [-5.036, -1.359, 10.063], [-19.07, -1.358, 10.053], [-12.044, -1.361, 10.065], [-12.264, 5.306, 10.527], [-16.114, -1.683, 10.513], [-9.104, -1.674, 10.504], [-10.098, 3.53, 10.749], [-13.918, -3.468, 10.741], [-6.907, -3.451, 10.715], [-14.249, 3.169, 11.241], [-7.244, 3.186, 11.239], [-11.103, -3.826, 11.254], [-11.987, 1.263, 11.605], [-4.945, 1.267, 11.579], [-18.993, 1.271, 11.567], [-14.098, 1.05, 11.727], [-7.072, 1.081, 11.726], [-10.935, -5.939, 11.75], [-14.087, 3.839, 13.414], [-7.037, 3.879, 13.399], [-10.865, -3.182, 13.468], [-9.193, 0.94, 11.98], [-2.181, 0.914, 12.03], [-16.224, 0.933, 11.991], [-10.073, 5.972, 12.314], [-13.907, -1.024, 12.354], [-6.9, -0.982, 12.271], [-10.569, 2.393, 12.593], [-3.531, 2.394, 12.58], [-7.407, -4.585, 12.52], [-1.984, -1.075, 12.636], [-16.003, -1.046, 12.616], [-8.989, -1.025, 12.606], [-4.071, -1.236, 12.643], [-18.084, -1.199, 12.645], [-11.05, -1.258, 12.655], [-12.022, 3.855, 12.993], [-15.855, -3.146, 12.919], [-8.83, -3.1, 12.924], [-9.104, 3.615, 13.363], [-12.951, -3.392, 13.394], [-6.004, -3.35, 13.336], [-14.138, 1.792, 13.606], [-6.915, 1.826, 13.603], [-10.612, -5.224, 13.61], [-27.496, 0.302, 15.5], [-23.884, 2.72, 15.632], [-31.02, -1.808, 15.294], [-25.866, -1.901, 15.398], [-22.131, 0.522, 15.384], [-18.651, 2.606, 15.364], [-24.088, -4.116, 15.678], [-20.702, -1.939, 15.386], [-16.767, 0.362, 14.956], [-19.004, -4.289, 15.743], [-15.108, -1.918, 15.198], [-22.745, -6.502, 14.502], [-28.453, -2.024, 15.145], [-24.853, 0.429, 15.153], [-21.325, 3.019, 15.663], [-26.788, -4.362, 15.631], [-23.244, -1.742, 15.312], [-19.339, 0.108, 14.923], [-25.073, -6.602, 15.648], [-21.584, -4.356, 15.344], [-17.854, -2.002, 15.286], [-30.17, 0.531, 14.946], [-26.43, 2.762, 15.505], [-22.756, 5.259, 15.484], [-29.374, -0.77, 17.383], [-25.648, 1.504, 17.562], [-22.189, 3.933, 17.705], [-27.799, -3.096, 17.551], [-24.072, -0.754, 17.517], [-20.322, 1.514, 17.461], [-25.989, -5.453, 17.683], [-22.442, -3.089, 17.577], [-18.798, -0.77, 17.411], [-20.734, -5.454, 17.535], [-17.245, -3.093, 17.592], [-13.587, -0.814, 17.682], [-26.689, -0.818, 17.634], [-22.944, 1.522, 17.632], [-30.398, -3.081, 17.528], [-25.15, -3.041, 17.649], [-21.44, -0.746, 17.586], [-17.693, 1.483, 17.479], [-23.291, -5.551, 17.528], [-19.88, -3.014, 17.666], [-16.196, -0.77, 17.356], [-28.229, 1.493, 17.683], [-24.857, 3.933, 17.583], [-32.004, -0.733, 17.442], [-27.699, 0.267, 19.727], [-24.078, 2.6, 19.727], [-31.319, -2.065, 19.727], [-26.06, -2.065, 19.727], [-22.44, 0.267, 19.727], [-18.819, 2.6, 19.727], [-24.421, -4.397, 19.727], [-20.8, -2.065, 19.727], [-17.18, 0.267, 19.727], [-19.162, -4.397, 19.727], [-15.541, -2.065, 19.727], [-22.782, -6.729, 19.727], [-28.69, -2.065, 19.727], [-25.069, 0.267, 19.727], [-21.449, 2.6, 19.727], [-27.051, -4.397, 19.727], [-23.43, -2.065, 19.727], [-19.81, 0.267, 19.727], [-25.412, -6.729, 19.727], [-21.791, -4.397, 19.727], [-18.171, -2.065, 19.727], [-30.329, 0.267, 19.727], [-26.708, 2.6, 19.727], [-23.088, 4.932, 19.727], [-29.509, -0.899, 21.824], [-25.889, 1.434, 21.824], [-22.268, 3.766, 21.824], [-27.87, -3.231, 21.824], [-24.25, -0.899, 21.824], [-20.629, 1.434, 21.824], [-26.231, -5.563, 21.824], [-22.611, -3.231, 21.824], [-18.99, -0.899, 21.824], [-20.972, -5.563, 21.824], [-17.351, -3.231, 21.824], [-13.731, -0.899, 21.824], [-26.88, -0.899, 21.825], [-23.259, 1.434, 21.825], [-30.5, -3.231, 21.825], [-25.24, -3.231, 21.825], [-21.62, -0.899, 21.825], [-18.0, 1.434, 21.825], [-23.601, -5.563, 21.825], [-19.981, -3.231, 21.825], [-16.36, -0.899, 21.825], [-28.518, 1.434, 21.825], [-24.898, 3.766, 21.825], [-32.139, -0.899, 21.825]]}, "structure_relaxed_by_DFT": {"cell_angstrom": [[-10.176, 6.997, 0.0], [-10.861, -6.997, 0.0], [0.0, 0.0, 27.325]], "elements": ["W", "W", "W", "W", "W", "W", "C", "C", "C", "C", "C", "C", "W", "W", "W", "W", "W", "W", "C", "C", "C", "C", "C", "C", "W", "W", "W", "W", "W", "W", "W", "W", "W", "W", "W", "W", "W", "W", "W", "W", "W", "W", "C", "C", "C", "C", "C", "C", "W", "W", "W", "W", "W", "W", "C", "C", "C", "C", "C", "C", "W", "W", "W", "W", "W", "W", "W", "W", "W", "W", "W", "W", "W", "W", "W", "W", "W", "W", "C", "C", "C", "C", "C", "C", "W", "W", "W", "W", "W", "W", "C", "C", "C", "C", "C", "C", "W", "W", "W", "W", "W", "W", "W", "W", "W", "W", "W", "W", "Pd", "Pd", "Pd", "Pd", "Pd", "Pd", "Pd", "Pd", "Pd", "Pd", "Pd", "Pd", "Cu", "Cu", "Cu", "Cu", "Cu", "Cu", "Cu", "Cu", "Cu", "Cu", "Cu", "Cu", "Pd", "Pd", "Pd", "Pd", "Pd", "Pd", "Pd", "Pd", "Pd", "Pd", "Pd", "Pd", "Cu", "Cu", "Cu", "Cu", "Cu", "Cu", "Cu", "Cu", "Cu", "Cu", "Cu", "Cu", "Pd", "Pd", "Pd", "Pd", "Pd", "Pd", "Pd", "Pd", "Pd", "Pd", "Pd", "Pd", "Cu", "Cu", "Cu", "Cu", "Cu", "Cu", "Cu", "Cu", "Cu", "Cu", "Cu", "Cu", "Pd", "Pd", "Pd", "Pd", "Pd", "Pd", "Pd", "Pd", "Pd", "Pd", "Pd", "Pd", "Cu", "Cu", "Cu", "Cu", "Cu", "Cu", "Cu", "Cu", "Cu", "Cu", "Cu", "Cu"], "positions_angstrom": [[-3.513, -0.291, 5.623], [-17.538, -0.291, 5.623], [-10.526, -0.291, 5.623], [-11.383, 4.711, 5.773], [-15.232, -2.286, 5.773], [-8.219, -2.286, 5.773], [-11.822, 1.266, 5.622], [-4.809, 1.266, 5.622], [-18.834, 1.266, 5.622], [-13.462, 4.571, 5.5], [-17.311, -2.426, 5.5], [-10.298, -2.426, 5.5], [-5.278, -2.539, 6.158], [-8.442, 4.457, 6.158], [-12.291, -2.539, 6.158], [-13.206, 2.601, 6.373], [-6.193, 2.601, 6.373], [-10.042, -4.396, 6.373], [-9.911, 6.001, 6.308], [-13.76, -0.995, 6.308], [-6.747, -0.995, 6.308], [-8.292, 2.38, 6.342], [-12.141, -4.617, 6.342], [-15.304, 2.38, 6.342], [-10.363, 2.369, 6.717], [-14.212, -4.628, 6.717], [-7.2, -4.628, 6.717], [-8.231, 0.372, 6.924], [-1.218, 0.372, 6.924], [-15.243, 0.372, 6.924], [-12.348, 0.063, 7.44], [-5.336, 0.063, 7.44], [-19.361, 0.063, 7.44], [-3.042, -1.857, 7.73], [-17.068, -1.857, 7.73], [-10.055, -1.857, 7.73], [-10.394, 4.931, 8.267], [-14.243, -2.066, 8.267], [-7.23, -2.066, 8.267], [-15.178, 3.022, 8.517], [-8.165, 3.022, 8.517], [-12.014, -3.974, 8.517], [-10.246, 2.855, 8.732], [-14.095, -4.141, 8.732], [-7.082, -4.141, 8.732], [-1.654, -0.592, 8.719], [-15.679, -0.592, 8.719], [-8.666, -0.592, 8.719], [-12.328, 2.727, 8.983], [-5.315, 2.727, 8.983], [-9.164, -4.27, 8.983], [-10.08, 0.824, 9.302], [-3.067, 0.824, 9.302], [-17.092, 0.824, 9.302], [-13.748, 4.201, 9.532], [-6.735, 4.201, 9.532], [-10.584, -2.795, 9.532], [-12.166, 0.703, 9.532], [-5.153, 0.703, 9.532], [-19.178, 0.703, 9.532], [-14.25, 0.574, 9.74], [-7.238, 0.583, 9.732], [-11.093, -6.426, 9.744], [-5.02, -1.354, 10.07], [-19.054, -1.355, 10.054], [-12.038, -1.366, 10.084], [-12.257, 5.307, 10.508], [-16.108, -1.681, 10.49], [-9.088, -1.682, 10.477], [-10.072, 3.562, 10.739], [-13.911, -3.438, 10.734], [-6.889, -3.425, 10.712], [-14.254, 3.185, 11.236], [-7.241, 3.185, 11.223], [-11.102, -3.827, 11.248], [-12.009, 1.272, 11.606], [-4.97, 1.275, 11.578], [-19.006, 1.273, 11.564], [-14.108, 1.072, 11.7], [-7.079, 1.088, 11.71], [-10.942, -5.926, 11.716], [-14.11, 3.856, 13.416], [-7.047, 3.871, 13.379], [-10.868, -3.156, 13.481], [-9.202, 0.986, 11.976], [-2.19, 0.963, 12.051], [-16.225, 0.987, 11.982], [-10.1, 6.005, 12.318], [-13.947, -0.994, 12.326], [-6.924, -0.972, 12.275], [-10.586, 2.427, 12.61], [-3.558, 2.429, 12.6], [-7.435, -4.561, 12.534], [-2.01, -1.037, 12.61], [-16.038, -1.011, 12.602], [-9.017, -0.996, 12.555], [-4.105, -1.206, 12.624], [-18.129, -1.206, 12.629], [-11.073, -1.24, 12.631], [-12.042, 3.884, 12.984], [-15.878, -3.122, 12.908], [-8.852, -3.075, 12.915], [-9.113, 3.62, 13.354], [-12.961, -3.347, 13.38], [-6.025, -3.336, 13.331], [-14.068, 1.825, 13.594], [-6.935, 1.834, 13.598], [-10.641, -5.205, 13.59], [-27.44, 0.263, 15.41], [-23.906, 2.678, 15.579], [-31.042, -1.816, 15.255], [-25.838, -1.973, 15.349], [-22.166, 0.51, 15.312], [-18.659, 2.586, 15.315], [-24.076, -4.149, 15.674], [-20.712, -1.889, 15.306], [-16.688, 0.305, 14.737], [-19.023, -4.286, 15.707], [-15.079, -1.945, 15.157], [-22.71, -6.516, 14.516], [-28.464, -2.029, 15.099], [-24.828, 0.366, 15.067], [-21.358, 3.029, 15.619], [-26.81, -4.435, 15.575], [-23.222, -1.786, 15.326], [-19.286, 0.092, 14.779], [-25.058, -6.617, 15.59], [-21.586, -4.316, 15.302], [-17.849, -2.026, 15.247], [-30.117, 0.498, 14.949], [-26.444, 2.759, 15.463], [-22.759, 5.258, 15.465], [-29.395, -0.819, 17.318], [-25.7, 1.44, 17.477], [-22.246, 3.871, 17.65], [-27.844, -3.165, 17.479], [-24.118, -0.81, 17.459], [-20.367, 1.486, 17.388], [-26.034, -5.51, 17.613], [-22.459, -3.135, 17.537], [-18.851, -0.817, 17.333], [-20.783, -5.509, 17.445], [-17.28, -3.137, 17.544], [-13.655, -0.878, 17.612], [-26.74, -0.888, 17.556], [-22.999, 1.46, 17.556], [-30.444, -3.121, 17.462], [-25.201, -3.103, 17.595], [-21.491, -0.784, 17.515], [-17.74, 1.418, 17.4], [-23.336, -5.618, 17.484], [-19.924, -3.054, 17.598], [-16.258, -0.808, 17.281], [-28.277, 1.433, 17.587], [-24.906, 3.861, 17.521], [-32.039, -0.802, 17.406], [-27.677, 0.263, 19.646], [-24.056, 2.595, 19.646], [-31.297, -2.069, 19.646], [-26.038, -2.069, 19.646], [-22.418, 0.263, 19.646], [-18.797, 2.595, 19.646], [-24.399, -4.401, 19.646], [-20.778, -2.069, 19.646], [-17.158, 0.263, 19.646], [-19.14, -4.401, 19.646], [-15.519, -2.069, 19.646], [-22.76, -6.734, 19.646], [-28.668, -2.069, 19.646], [-25.047, 0.263, 19.646], [-21.427, 2.595, 19.646], [-27.029, -4.401, 19.646], [-23.408, -2.069, 19.646], [-19.788, 0.263, 19.646], [-25.39, -6.734, 19.646], [-21.769, -4.401, 19.646], [-18.149, -2.069, 19.646], [-30.307, 0.263, 19.646], [-26.686, 2.595, 19.646], [-23.066, 4.928, 19.646], [-29.487, -0.903, 21.743], [-25.867, 1.429, 21.743], [-22.246, 3.761, 21.743], [-27.848, -3.235, 21.743], [-24.228, -0.903, 21.743], [-20.607, 1.429, 21.743], [-26.209, -5.568, 21.743], [-22.589, -3.235, 21.743], [-18.968, -0.903, 21.743], [-20.95, -5.568, 21.743], [-17.329, -3.235, 21.743], [-13.709, -0.903, 21.743], [-26.858, -0.903, 21.743], [-23.237, 1.429, 21.743], [-30.478, -3.235, 21.743], [-25.218, -3.235, 21.743], [-21.598, -0.903, 21.743], [-17.978, 1.429, 21.743], [-23.579, -5.568, 21.743], [-19.959, -3.235, 21.743], [-16.338, -0.903, 21.743], [-28.496, 1.429, 21.743], [-24.876, 3.761, 21.743], [-32.117, -0.903, 21.743]]}, "run_times": ["search of a film's placings with PET-MAD (204 atoms): 266 s on 16 vCPUs (AMD EPYC).", "r²SCAN+rVV10 relaxation of a slab, 5 runs (96 to 204 atoms): 62 to 1,256 s each on 16 vCPUs (AMD EPYC, Intel Xeon)."]}